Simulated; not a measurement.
{"formula": "C13H18O2S5", "space_group": "C2/c", "property": "band gap", "method": {"name": "HSE06, without phonons or spin–orbit coupling, but for the values that name the coupling", "program": "dft", "known_error": ""}, "notes": ["Coordinates of k are in the reciprocal axes of the conventional cell."], "structure": {"cell": {"a": 23.548, "b": 8.858, "c": 7.832, "beta": 95.57}, "sites": [["C", "4e", 0, 0.161, 0.25], ["C", "8f", 0.0262, 0.4458, 0.2195], ["C", "8f", 0.1332, 0.422, 0.7392], ["C", "8f", 0.1489, 0.1709, 0.5903], ["C", "8f", 0.1745, 0.2091, 0.9046], ["C", "8f", 0.1716, 0.2846, 0.727], ["C", "8f", 0.2307, 0.3418, 0.6917], ["H", "8f", 0.1073, 0.1253, 0.6145], ["H", "8f", 0.1333, 0.1599, 0.927], ["H", "8f", 0.1461, 0.22, 0.4621], ["H", "8f", 0.1785, 0.0758, 0.5942], ["H", "8f", 0.1872, 0.2891, 1.0074], ["H", "8f", 0.206, 0.1185, 0.9082], ["H", "8f", 0.2286, 0.3974, 0.5668], ["H", "8f", 0.2472, 0.4218, 0.79], ["H", "8f", 0.2398, 0.2533, 0.3087], ["O", "8f", 0.1497, 0.4585, 0.2992], ["S", "4e", 0, 0.9753, 0.25], ["S", "8f", 0.0547, 0.2694, 0.1825], ["S", "8f", 0.0594, 0.3874, 0.6643]], "relaxed_in": "r²SCAN+rVV10", "starting_structure": "a measured one from the Crystallography Open Database"}, "values": {"band_gap_eV": 3.07, "gap_type": "direct", "valence_top_at": "zone-boundary point k = (0.5, 0.5, 0)", "conduction_bottom_at": "zone-boundary point k = (0.5, 0.5, 0)", "least_direct_gap_eV": 3.07, "band_gap_with_spin_orbit_eV": 3.06}, "ground_state": {"method": "r²SCAN+rVV10", "program": "dft", "energy_above_hull_meV_per_atom": 139, "band_gap_eV": 2.37, "magnetic_order": "none"}, "notes_on_the_results": {"notes": ["The gap with spin–orbit coupling is HSE06's, less the 0.01 eV that the coupling takes from the gap in r²SCAN on this structure.", "The remaining notes are on the crystal's structure and ground state.", "Its volume ends 8% smaller and its cell's c ends 8% shorter than in the measured structure from which it began. The calculation leaves out thermal and zero-point expansion."]}, "run_times": {"this_property": ["HSE06 single point with band energies (76 atoms, 15 k-points, bands at 5 k-points): 69 s on 32 vCPUs (Intel Xeon).", "r²SCAN single point, 2 runs (76 atoms): 12 s (15 k-points) and 19 s (60 k-points) on 16 vCPUs (Intel Xeon).", "r²SCAN single point with band energies, 3 runs (76 atoms, 15 k-points): from 29 s (bands at 18 k-points) to 52 s (bands at 58 k-points) on 16 vCPUs (Intel Xeon), summing to 2.0 min.", "r²SCAN+SOC single point with band energies (76 atoms, 15 k-points, with a search for the band edges over many further k-points): 39 s on 16 vCPUs (Intel Xeon).", "Together these used 87 vCPU-minutes.", "Of these, the runs added for a study of the band edges with spin–orbit coupling (methods run: r²SCAN, r²SCAN+SOC) used 50 vCPU-minutes.", "A calculation may also rest on runs that weren't added for it."]}}